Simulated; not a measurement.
{"formula": "Ag4GeSb3Te8", "space_group": "R-3m", "property": "optical response and colour of a metal", "method": {"name": "r²SCAN+rVV10", "program": "dft", "known_error": "In our tests on 21 metals, its reflectance near 633 nm missed the measured one by 4 percentage points in the median, but by 19 to 28 in copper, TiN and AuAl₂, and in an earlier test by 38 in VN."}, "notes": ["The spectrum is that of independent particles, without local fields or spin–orbit coupling. The free electrons' damping isn't calculated, but taken as 0.1 eV. The transitions between bands are smeared by 0.1 eV, and their lifetimes, which would smooth peaks and dips, are left out.", "A reflectance is a flat surface's at normal incidence, and the colour is that of its mirror reflection in daylight. They and ε are means over polarisations. The film is free-standing and has that mean ε, and the sunlight is AM1.5G. The sphere is far smaller than the wavelength, and a value for a range is a mean over photon energy. The dip is the lowest clear local minimum from 390 to 750 nm, and its place is only rough.", "r²SCAN+rVV10 puts the filled d bands of Ag too high, so any transitions from them begin too low, in a true metal by some tenths of an eV.", "The lowest plasmon is taken as the first energy at which ε₁ rises through zero with an ε₂ under 2, or under 5 if that zero is sharp. The strongest peak of energy loss can lie far higher. Over 8 eV ε₁ often grazes zero, so the plasmon can be many eV wide, and another zero could have counted. Its energy hasn't been tested against measurement."], "values": {"unscreened_plasma_energy_of_free_electrons_eV": 3.61, "least_unscreened_plasma_energy_over_polarisations_eV": 3.36, "polarisation_of_plasmon_and_onset": "across c", "lowest_plasmon_eV": 15.64, "interband_onset_eV": null, "reflectance_percent": {"450 nm": 74, "550 nm": 71, "633 nm": 63, "650 nm": 62}, "permittivity_at_633_nm": {"ε1": 23, "ε2": 49}, "dip_in_reflectance": {"wavelength_nm": 740, "reflectance_percent": 57}, "interband_ε2": {"0.5 eV": 1.8, "0.75 eV": 4.6, "1 eV": 14, "1.25 eV": 27, "1.5 eV": 44, "2 eV": 53, "3 eV": 17, "5 eV": 2.0}, "colour_CIELAB": {"L*": 87, "a*": -3, "b*": -4, "C*": 5}, "sunlight_absorbed_by_an_opaque_piece_percent": 38, "daylight_through_a_10_nm_film_percent": 6, "width_of_hyperbolic_range_eV": 0.0, "absorption_of_a_small_sphere_in_water_um2_per_um3": {"400 to 700 nm": 6.2, "700 to 1350 nm": 2.1}, "mean_interband_ε2_from_800_to_2500_nm": 19}, "structure": {"cell": {"a": 8.544, "c": 20.531}, "sites": [["Ag", "3a", 0, 0, 0], ["Ag", "9e", 0.5, 0, 0], ["Ge", "3b", 0, 0, 0.5], ["Sb", "9d", 0.5, 0, 0.5], ["Te", "6c", 0, 0, 0.2545], ["Te", "18h", 0.1636, 0.8364, 0.5862]], "relaxed_in": "r²SCAN+rVV10", "starting_structure": "a calculated one from the Alexandria database"}, "ground_state": {"method": "r²SCAN+rVV10", "program": "dft", "energy_above_hull_meV_per_atom": 13, "magnetic_order": "none"}, "notes_on_the_results": {"notes": ["The free electrons' plasma energy is 3.61 eV (3.7 across c and 3.4 along c). The plasmon is given for light polarised across c, where the crystal conducts best. That polarisation's ε₁ first rises through zero at 0.63 eV, but with an ε₂ of 7.7 that is too damped to count as a plasmon. The lowest zero that is sharp, or has little loss, is the plasmon at 15.64 eV.", "Up to 8 eV, the mean ε₂ of the transitions between bands has local peaks of 45 at 1.5 eV, 59 at 2.1 eV and 5.5 at 7.3 eV. For light polarised across c, the ε₂ of the transitions between bands is already over 1 at 0.3 eV, the lowest energy that is looked at, so no onset is given. A clear window, in which it stays under 1 just above the plasmon, is looked for only where the plasmon lies under 5 eV.", "At 633 nm, depending on the polarisation, it reflects 63% across c and 65% along c, a contrast of 2 points.", "Between 0.5 and 5 eV, a small sphere of it in water absorbs with its most prominent peak at 4.88 eV, where its cross-section for each volume is 259 μm² per μm³ and ε is −3.2 + 1.9i for the polarisation that absorbs most. The sphere's plasmon needs ε₁ near −3.5 and a small ε₂.", "From 6.42 eV to 6.85 eV, ε₁ is negative for one polarisation and positive for another. But to count as hyperbolic it has to be larger in size than ε₂ in both, and no such range is 0.05 eV wide. Within that stretch it comes nearest at 6.53 eV, where ε is −0.44 + 3.0i across c and 0.43 + 2.7i along c."]}, "run_times": {"this_property": ["r²SCAN+rVV10 single point with independent-particle optics (16 atoms, 5×5×5 k-mesh, 250 bands, k·p interpolation between the k-points): 75 s on 16 vCPUs (Intel Xeon)."]}}